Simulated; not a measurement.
{"material": "amorphous Hf₀.₉Al₀.₁O₁.₉₅ on 4H-SiC", "family": "amorphous insulators on GaN and silicon carbide", "design": {"channel": "4H-SiC", "host": "Hf", "guest": "Al", "share": 0.1, "nitrogen": 0}, "what": "one cell of amorphous Hf₀.₉Al₀.₁O₁.₉₅", "formula": "Al4Hf31O68", "method": "Quenched from the melt with the learned potential PET-MAD, which also gave the vibrations, and relaxed with its cell in r²SCAN (our DFT code). The gap with vibrations is from one snapshot, so its difference from the gap at rest is noisy. A gap is at Γ. It passes over one filled level for every 20 anions, and up to as many empty ones that are spread over fewer than ten atoms. The optical permittivity is from r²SCAN in VASP.", "check_against_measurements": {"summary": "Barriers for holes were compared with 18 photoemission values from three groups, mostly of simple oxides on GaN. A change of insulator within one group's values was 0.63 eV off, against 1.03 eV for predicting no change, but among the metal oxides alone it was hardly better than predicting no change. Barriers for electrons failed the same check (1.6 eV off, no better than no change), and oxynitrides, the interface's own dipole and the other properties are unchecked.", "properties": {"barrier for holes": {"bar": "missed, with an error in a change of 0.63 eV, where 0.5 was allowed and predicting no change gives 1.03", "least_change_taken_as_resolved": "0.65 eV"}}, "failed": {"barrier for electrons": "an error in a change of 1.63 eV, against a bar of 0.50 and 1.60 for predicting no change"}}, "known_limit": "Against 12 measured cases on GaN and SiC, ten of this method's conduction edges were within about 0.8 eV, as often high as low. MgO's was about 3 eV too low, and that of an oxide of Al and Ti 1.5 eV too high. So a change in the barrier for electrons between insulators was no better than predicting none.", "caveats": ["By our own rule, a cell is partly crystallised if its cations' strongest Bragg peak is over half a perfect crystal's. Glassy ones have 0.15 to 0.4 of it, and some lie between.", "The hybrid's gaps of these glasses can miss those of real films by about 2 eV either way. Silica's is 9.9 eV against a measured 8.9 (Afanas'ev and Stesmans, 2000), and MgO's barriers on GaN are 2.3 eV for holes and 0.1 for electrons, against a measured 1.2 and 2.8 (Supardan and colleagues, 2019)."], "quench_ps": 13.8, "partly_crystallised": false, "density_g_cm3": 8.505, "optical_permittivity_zz": 4.026, "gap_ev": {"r2scan": 4.668, "hse06": 5.762, "dielectric_dependent_pbe0": 6.504, "dielectric_dependent_pbe0_with_vibrations": 6.088}, "cations": {"Al": {"anions_around": 4.25, "median_bond_angstrom": 1.796}, "Hf": {"anions_around": 6.258, "median_bond_angstrom": 2.098}}, "largest_force_left_ev_angstrom": 0.048, "structure_from_learned_potential": {"lattice_angstrom": [[10.955, 0.0, 0.0], [0.0, 10.955, 0.0], [0.0, 0.0, 10.955]], "sites_fractional": [["O", 0.6452, 0.8655, 0.6886], ["Hf", 0.6028, 0.2393, 0.4475], ["Hf", 0.3817, 0.6023, 0.6087], ["O", 0.573, 0.0871, 0.7967], ["Hf", 0.8949, 0.0818, 0.4722], ["O", 0.0368, 0.7411, 0.5554], ["O", 0.133, 0.0481, 0.2629], ["Hf", 0.072, 0.9076, 0.6117], ["O", 0.1074, 0.6946, 0.9582], ["O", 0.9623, 0.1498, 0.1228], ["Hf", 0.1351, 0.214, 0.1552], ["O", 0.3233, 0.5027, 0.4571], ["O", 0.5761, 0.8834, 0.9268], ["O", 0.9752, 0.4093, 0.7322], ["Hf", 0.5605, 0.5384, 0.8878], ["Hf", 0.1199, 0.5528, 0.0839], ["O", 0.668, 0.6539, 0.8099], ["O", 0.9162, 0.2562, 0.5509], ["Hf", 0.2185, 0.1013, 0.4262], ["O", 0.765, 0.3495, 0.2196], ["O", 0.6333, 0.1185, 0.2879], ["Hf", 0.7262, 0.0298, 0.6935], ["O", 0.3266, 0.0381, 0.7995], ["O", 0.7456, 0.9988, 0.0873], ["O", 0.4622, 0.0071, 0.6116], ["O", 0.3831, 0.7669, 0.7131], ["O", 0.9857, 0.9144, 0.4128], ["O", 0.3125, 0.8619, 0.9446], ["O", 0.2522, 0.5255, 0.9554], ["O", 0.56, 0.6028, 0.5663], ["Hf", 0.4567, 0.8195, 0.0675], ["Hf", 0.4724, 0.9144, 0.7773], ["Hf", 0.4592, 0.149, 0.2029], ["O", 0.7796, 0.7292, 0.4875], ["O", 0.0688, 0.0936, 0.5433], ["O", 0.4612, 0.4375, 0.0399], ["O", 0.023, 0.3597, 0.2685], ["Hf", 0.6912, 0.5678, 0.4531], ["O", 0.136, 0.3661, 0.0499], ["Hf", 0.6715, 0.9279, 0.2546], ["O", 0.2327, 0.9324, 0.5141], ["O", 0.3622, 0.7526, 0.2037], ["O", 0.6752, 0.5394, 0.0582], ["O", 0.715, 0.1031, 0.5179], ["O", 0.2255, 0.5385, 0.2386], ["Hf", 0.3087, 0.349, 0.9536], ["Al", 0.9892, 0.7956, 0.9035], ["O", 0.0271, 0.5589, 0.4304], ["O", 0.2208, 0.2613, 0.3256], ["Hf", 0.2803, 0.6801, 0.8614], ["Hf", 0.1597, 0.4297, 0.3856], ["O", 0.1981, 0.6154, 0.7007], ["Hf", 0.642, 0.2382, 0.8838], ["Hf", 0.3825, 0.6178, 0.3164], ["O", 0.048, 0.7596, 0.2336], ["Hf", 0.8112, 0.3642, 0.6629], ["O", 0.4456, 0.6726, 0.9564], ["O", 0.6747, 0.4043, 0.812], ["Hf", 0.952, 0.0902, 0.9387], ["Hf", 0.0927, 0.2564, 0.666], ["O", 0.1036, 0.8973, 0.8009], ["O", 0.3908, 0.0632, 0.3644], ["O", 0.2379, 0.2889, 0.7912], ["O", 0.8474, 0.054, 0.2948], ["Hf", 0.9467, 0.7271, 0.3884], ["Hf", 0.992, 0.9343, 0.2115], ["O", 0.8059, 0.2103, 0.9739], ["O", 0.5054, 0.2606, 0.5885], ["Al", 0.8941, 0.4455, 0.2351], ["O", 0.1302, 0.4113, 0.5649], ["Hf", 0.785, 0.6703, 0.1269], ["Hf", 0.7745, 0.1727, 0.1546], ["O", 0.8856, 0.9619, 0.618], ["Al", 0.7308, 0.8955, 0.9653], ["Hf", 0.0372, 0.562, 0.6292], ["Hf", 0.4211, 0.9076, 0.4705], ["O", 0.7627, 0.2054, 0.7415], ["O", 0.9966, 0.9199, 0.0213], ["O", 0.1457, 0.0997, 0.9888], ["O", 0.6299, 0.7775, 0.1389], ["Hf", 0.5857, 0.4162, 0.1672], ["O", 0.8325, 0.7661, 0.9817], ["O", 0.5967, 0.2348, 0.0815], ["Hf", 0.3898, 0.189, 0.7098], ["O", 0.4144, 0.5274, 0.7734], ["O", 0.817, 0.9772, 0.854], ["O", 0.8276, 0.8187, 0.2497], ["O", 0.4982, 0.9806, 0.1523], ["Al", 0.211, 0.9841, 0.8972], ["O", 0.5584, 0.5524, 0.3021], ["O", 0.3709, 0.7286, 0.4608], ["O", 0.5022, 0.3085, 0.3022], ["O", 0.9321, 0.7222, 0.7649], ["O", 0.8234, 0.5483, 0.6112], ["O", 0.2598, 0.201, 0.5776], ["O", 0.9362, 0.5399, 0.1074], ["Hf", 0.77, 0.7212, 0.6834], ["O", 0.8191, 0.5771, 0.3022], ["O", 0.5765, 0.8686, 0.3911], ["O", 0.7078, 0.3825, 0.4884], ["O", 0.3245, 0.2198, 0.0978], ["O", 0.4586, 0.2806, 0.8608], ["O", 0.0162, 0.1458, 0.7845]]}, "structure_after_r2scan": {"lattice_angstrom": [[10.923, 0.145, -0.014], [0.145, 11.118, -0.336], [-0.014, -0.336, 10.83]], "sites_fractional": [["O", 0.6499, 0.8589, 0.6864], ["Hf", 0.5986, 0.2347, 0.4504], ["Hf", 0.3918, 0.6053, 0.6158], ["O", 0.5741, 0.0786, 0.7951], ["Hf", 0.8972, 0.0858, 0.4665], ["O", 0.0397, 0.7495, 0.5612], ["O", 0.1264, 0.0496, 0.2555], ["Hf", 0.0797, 0.9168, 0.6011], ["O", 0.1012, 0.6982, 0.9561], ["O", 0.958, 0.172, 0.1114], ["Hf", 0.1311, 0.2205, 0.1505], ["O", 0.3265, 0.5121, 0.4592], ["O", 0.5699, 0.8783, 0.928], ["O", 0.9745, 0.4139, 0.7342], ["Hf", 0.5584, 0.5364, 0.8994], ["Hf", 0.1117, 0.5719, 0.0913], ["O", 0.6627, 0.6513, 0.8264], ["O", 0.9104, 0.2573, 0.5466], ["Hf", 0.2199, 0.1062, 0.4175], ["O", 0.7657, 0.3516, 0.2133], ["O", 0.639, 0.1249, 0.2836], ["Hf", 0.7278, 0.0236, 0.6817], ["O", 0.3277, 0.0274, 0.8028], ["O", 0.7421, 0.9979, 0.0823], ["O", 0.4588, 0.9911, 0.6034], ["O", 0.3823, 0.7609, 0.732], ["O", 0.993, 0.9075, 0.408], ["O", 0.2997, 0.8591, 0.9644], ["O", 0.2482, 0.5299, 0.9647], ["O", 0.5763, 0.6099, 0.5795], ["Hf", 0.454, 0.8253, 0.0772], ["Hf", 0.4785, 0.9089, 0.7699], ["Hf", 0.4596, 0.1567, 0.1981], ["O", 0.7858, 0.7187, 0.4938], ["O", 0.0708, 0.1001, 0.5362], ["O", 0.4586, 0.4384, 0.046], ["O", 0.0237, 0.3706, 0.2683], ["Hf", 0.6966, 0.5584, 0.4515], ["O", 0.1393, 0.3725, 0.0589], ["Hf", 0.6793, 0.9346, 0.252], ["O", 0.2345, 0.9366, 0.494], ["O", 0.3805, 0.7823, 0.2415], ["O", 0.6713, 0.5371, 0.0664], ["O", 0.7155, 0.0951, 0.5081], ["O", 0.2279, 0.5487, 0.2424], ["Hf", 0.3046, 0.3533, 0.961], ["Al", 0.9833, 0.7964, 0.8985], ["O", 0.0305, 0.5654, 0.4366], ["O", 0.219, 0.2628, 0.3246], ["Hf", 0.278, 0.6772, 0.8715], ["Hf", 0.1632, 0.4356, 0.3861], ["O", 0.1998, 0.6145, 0.7037], ["Hf", 0.6375, 0.2354, 0.8768], ["Hf", 0.3806, 0.6247, 0.321], ["O", 0.0501, 0.7358, 0.2189], ["Hf", 0.8096, 0.3633, 0.6688], ["O", 0.4401, 0.6692, 0.9774], ["O", 0.6734, 0.4012, 0.8178], ["Hf", 0.9541, 0.0865, 0.9299], ["Hf", 0.0925, 0.2623, 0.668], ["O", 0.0964, 0.9022, 0.7984], ["O", 0.3955, 0.0734, 0.3598], ["O", 0.2333, 0.285, 0.7975], ["O", 0.8587, 0.0512, 0.283], ["Hf", 0.9445, 0.7256, 0.3938], ["Hf", 0.0022, 0.9189, 0.2103], ["O", 0.7967, 0.1943, 0.9641], ["O", 0.5041, 0.2442, 0.597], ["Al", 0.8932, 0.4457, 0.2202], ["O", 0.1275, 0.4093, 0.5619], ["Hf", 0.7844, 0.6718, 0.1215], ["Hf", 0.7745, 0.171, 0.1485], ["O", 0.8946, 0.9741, 0.611], ["Al", 0.7284, 0.8954, 0.9561], ["Hf", 0.0356, 0.5685, 0.6347], ["Hf", 0.4225, 0.9055, 0.4445], ["O", 0.754, 0.2012, 0.729], ["O", 0.995, 0.9208, 0.0226], ["O", 0.142, 0.0977, 0.9865], ["O", 0.6302, 0.7796, 0.1405], ["Hf", 0.5856, 0.4146, 0.1712], ["O", 0.831, 0.7673, 0.979], ["O", 0.594, 0.2355, 0.0792], ["Hf", 0.3854, 0.1771, 0.7129], ["O", 0.4165, 0.5284, 0.7777], ["O", 0.82, 0.9655, 0.8448], ["O", 0.8333, 0.8166, 0.2497], ["O", 0.5027, 0.9871, 0.1517], ["Al", 0.2118, 0.9774, 0.8988], ["O", 0.555, 0.5526, 0.31], ["O", 0.3851, 0.731, 0.4761], ["O", 0.5024, 0.3119, 0.306], ["O", 0.9284, 0.7055, 0.7624], ["O", 0.8214, 0.5381, 0.609], ["O", 0.2609, 0.1991, 0.5791], ["O", 0.9317, 0.5348, 0.0941], ["Hf", 0.7571, 0.7043, 0.6908], ["O", 0.8205, 0.5779, 0.2974], ["O", 0.5924, 0.8801, 0.392], ["O", 0.6972, 0.3781, 0.4932], ["O", 0.3235, 0.2194, 0.0928], ["O", 0.4547, 0.2787, 0.8601], ["O", 0.01, 0.1569, 0.7817]]}, "run_times": ["r²SCAN and HSE06 on the channel's crystal in our DFT code (8 atoms): 8 s on 16 vCPUs (Intel Xeon).", "melt, quench and vibrations of the glass with PET-MAD, 6 runs (103 atoms): 2,058 to 2,235 s each on 4 vCPUs (AMD EPYC).", "r²SCAN relaxation of the glass in our DFT code, 6 runs (103 atoms): 117 to 565 s each on 16 vCPUs (AMD EPYC, Intel Xeon).", "levels of the glass in our DFT code, once with HSE06 and twice with dielectric-dependent PBE0, 6 runs (103 atoms): 446 to 1,844 s each on 16 vCPUs (AMD EPYC, Intel Xeon).", "melt and quench of the insulator on the channel with PET-MAD, 10 runs (283 atoms): 1,104 to 4,761 s each on 16 vCPUs (AMD EPYC, Intel Xeon).", "r²SCAN relaxation of the stack in our DFT code, 10 runs (379 atoms): 245 to 524 s each on 16 vCPUs (AMD EPYC, Intel Xeon)."]}